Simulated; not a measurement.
{"material": "amorphous Si₀.₈Sc₀.₂O₁.₆₃N₀.₁₈ on monolayer WSe₂", "family": "amorphous insulators on monolayer channels", "design": {"channel": "WSe2", "host": "Si", "guest": "Sc", "share": 0.2, "nitrogen": 0.1}, "what": "one periodic stack of amorphous Si₀.₈Sc₀.₂O₁.₆₃N₀.₁₈ and monolayer WSe₂, with two interfaces", "formula": "Sc10W12H8N10O84Se24Si40", "method": "A stack is periodic, with one perfect trigonal prismatic sheet of 12 formula units between the two faces of a film of the insulator. The film was melted and quenched alone by the learned potential PET-MAD, with every mass set to 25 u, and four hydrogens on each face, which extra anions balance (two H₂O in an oxide). Restraints kept it within 21 Å, the anions apart, and each hydrogen on an anion near its face. That potential, with D3's dispersion, laid the sheet on the film and set the stack's height. Then r²SCAN+rVV10 relaxed its atoms for up to about eight steps at Γ, and r²SCAN at one other k-point lined up the sheet and the film's middle by the potentials at their atoms. The insulator's edges are medians over 6 cells of the glass alone, which PET-MAD quenched and r²SCAN relaxed. They are from PBE0 with 1/ε∞ of exact exchange, in one snapshot of PET-MAD's zero-point and 300 K vibrations. The sheet is cut from the 2H crystal, as r²SCAN+rVV10 relaxes that. Its edges are the free sheet's in HSE06, each moved as spin–orbit coupling moves r²SCAN's. The code is our DFT code, but for the crystal, the spin–orbit shifts and the glass's ε∞, which are VASP's.", "check_against_measurements": {"summary": "This method failed its check, against 20 barriers for holes by photoemission on MoS₂ and WS₂ of one or more layers. A change of insulator was 1.31 eV off (root mean square), where 0.5 was allowed and predicting no change gives 1.28. The values were 1.0 eV off, and the worst, one each of TiO₂ and ZnO, 2.5 eV. Three changes of channel on silica were 0.95 eV off, against 0.57. Six conduction edges by internal photoemission were from 0.4 eV too low to 1.4 eV too high. These figures are from before hydrogen was tethered to the anions in the melt. The channel's gap, which the barrier for electrons subtracts, is unchecked, as are the density, the permittivity and the bonds.", "properties": {}}, "caveats": ["The barriers rest on the dipoles of the film's faces, which the potential and the assumed amount of hydrogen set, and the standard errors leave that out. The potential feels no long-range field, and nothing keeps a film unpolarised. So a stack's barriers are for the film's middle, between faces whose own can differ by 2 eV. An insulator that is grown on a sheet may meet it quite differently, and its screening of the sheet's gap isn't included.", "A stack has a gap if r²SCAN gives it over 0.3 eV at its one k-point. The others are averaged in, and the mean is unsound if they are the majority.", "By our own rule, a cell is partly crystallised if its cations' strongest Bragg peak is over half a perfect crystal's. Glassy ones have 0.15 to 0.4 of it, and some lie between.", "The hybrid's gaps of these glasses can miss those of real films by about 2 eV either way. Silica's is 9.9 eV against a measured 8.9 (Afanas'ev and Stesmans, 2000).", "The quick quench leaves defects in some films, such as molecules of water, or silicon with under four anions."], "against_photoemission": "This very pair wasn't compared. In the check's SiO₂ on multilayer WSe₂, the insulator's conduction edge over the channel's valence edge is 0.41 eV below one group's measured value. Nitrogen moves the valence edge, and this design may miss by another amount.", "this_stack": {"electron_barrier_ev": 2.158, "hole_barrier_ev": 3.501, "r2scan_gap_at_one_k_point_ev": 2.291}, "mean_of_all_stacks": {"electron_barrier_ev": 1.997, "hole_barrier_ev": 3.656, "percent_with_a_gap": 100.0}, "partly_crystallised": false, "strongest_bragg_peak_of_the_cations": 0.233, "closest_pair_across_without_hydrogen": {"atoms": "Se–O", "angstrom": 3.02}, "hydrogens_on_no_anion": 0, "quench_ps": 13.8, "structure_from_learned_potential": {"lattice_angstrom": [[11.424, 0.0, 0.0], [-5.712, 9.894, 0.0], [0.0, 0.0, 27.429]], "sites_fractional": [["W", 0.1644, 0.6559, 0.0597], ["Se", 0.8315, 0.3222, 0.9988], ["Se", 0.8307, 0.3221, 0.1205], ["W", 0.3311, 0.9894, 0.0599], ["Se", 0.9981, 0.6548, 0.9987], ["Se", 0.9978, 0.6559, 0.1201], ["W", 0.165, 0.155, 0.0594], ["Se", 0.8316, 0.8219, 0.9987], ["Se", 0.8317, 0.8218, 0.1189], ["W", 0.3304, 0.4874, 0.0595], ["Se", 0.9985, 0.1564, 0.9986], ["Se", 0.9978, 0.1549, 0.1197], ["W", 0.4976, 0.8228, 0.0593], ["Se", 0.1637, 0.4883, 0.9994], ["Se", 0.1645, 0.4889, 0.1202], ["W", 0.4984, 0.3219, 0.0596], ["Se", 0.1656, 0.9891, 0.9986], ["Se", 0.1639, 0.9886, 0.1203], ["W", 0.6654, 0.6541, 0.0594], ["Se", 0.3318, 0.3219, 0.9988], ["Se", 0.3313, 0.3218, 0.1202], ["W", 0.8315, 0.9893, 0.0588], ["Se", 0.4993, 0.6551, 0.9998], ["Se", 0.4973, 0.6548, 0.1193], ["W", 0.6646, 0.156, 0.0595], ["Se", 0.3309, 0.823, 0.9993], ["Se", 0.3314, 0.8223, 0.1203], ["W", 0.831, 0.4884, 0.0596], ["Se", 0.4978, 0.1553, 0.9988], ["Se", 0.4982, 0.1557, 0.1205], ["W", 0.9992, 0.8224, 0.0591], ["Se", 0.665, 0.4882, 0.9986], ["Se", 0.6646, 0.4888, 0.1204], ["W", 0.9969, 0.3218, 0.0598], ["Se", 0.6642, 0.9891, 0.9986], ["Se", 0.6648, 0.9884, 0.1194], ["Si", 0.1939, 0.0974, 0.3555], ["O", 0.6864, 0.262, 0.4889], ["O", 0.8741, 0.0713, 0.4428], ["O", 0.1343, 0.5579, 0.5849], ["Si", 0.0771, 0.4056, 0.6072], ["O", 0.3612, 0.6512, 0.3829], ["Si", 0.5971, 0.0489, 0.2706], ["Si", 0.3827, 0.9492, 0.6509], ["Si", 0.0943, 0.3914, 0.3482], ["O", 0.4413, 0.7949, 0.5051], ["Si", 0.098, 0.0627, 0.7032], ["Sc", 0.8251, 0.9499, 0.6826], ["Si", 0.777, 0.4493, 0.6907], ["Si", 0.3884, 0.7338, 0.8551], ["Si", 0.9931, 0.5903, 0.772], ["N", 0.0884, 0.9181, 0.3585], ["O", 0.9838, 0.9041, 0.6964], ["O", 0.5707, 0.5273, 0.6127], ["O", 0.2174, 0.7705, 0.4031], ["Sc", 0.0662, 0.7826, 0.688], ["O", 0.9337, 0.6694, 0.3795], ["Si", 0.5618, 0.0393, 0.5735], ["N", 0.0124, 0.1221, 0.7358], ["O", 0.2415, 0.4368, 0.3266], ["O", 0.4159, 0.2993, 0.6727], ["O", 0.5371, 0.7642, 0.6907], ["O", 0.2473, 0.8261, 0.6713], ["Si", 0.2834, 0.1282, 0.7824], ["Sc", 0.323, 0.9739, 0.3883], ["O", 0.3225, 0.0221, 0.8059], ["O", 0.5076, 0.0228, 0.4068], ["Si", 0.2583, 0.3247, 0.5488], ["O", 0.9003, 0.6355, 0.8027], ["O", 0.1232, 0.346, 0.8439], ["O", 0.8011, 0.4239, 0.3401], ["O", 0.2059, 0.5839, 0.4667], ["Si", 0.7399, 0.8878, 0.2464], ["Sc", 0.1252, 0.7128, 0.3289], ["O", 0.5499, 0.8109, 0.8458], ["O", 0.6953, 0.8383, 0.4849], ["O", 0.2212, 0.2526, 0.4963], ["O", 0.6911, 0.9535, 0.7446], ["O", 0.0919, 0.8463, 0.8464], ["O", 0.3583, 0.0728, 0.6361], ["Si", 0.3377, 0.6041, 0.3238], ["O", 0.321, 0.8325, 0.8553], ["Sc", 0.984, 0.2952, 0.7214], ["Sc", 0.7306, 0.9203, 0.8153], ["Si", 0.8251, 0.3906, 0.4703], ["N", 0.7047, 0.2169, 0.2788], ["O", 0.048, 0.2717, 0.3881], ["O", 0.645, 0.424, 0.7215], ["O", 0.4915, 0.103, 0.5412], ["O", 0.7674, 0.4796, 0.6341], ["O", 0.3388, 0.119, 0.3256], ["Si", 0.8118, 0.2906, 0.3263], ["O", 0.9123, 0.4922, 0.5123], ["Si", 0.287, 0.169, 0.4696], ["Si", 0.4762, 0.5789, 0.5887], ["N", 0.016, 0.4552, 0.778], ["O", 0.2959, 0.8899, 0.3187], ["O", 0.8453, 0.1325, 0.6654], ["O", 0.1006, 0.5246, 0.3768], ["Si", 0.6233, 0.0186, 0.3761], ["O", 0.2849, 0.6023, 0.7153], ["O", 0.921, 0.576, 0.7149], ["O", 0.1952, 0.9851, 0.2482], ["Si", 0.7708, 0.9126, 0.4354], ["Si", 0.9023, 0.2085, 0.4145], ["O", 0.5092, 0.99, 0.6897], ["Si", 0.5579, 0.2514, 0.5165], ["O", 0.4224, 0.8288, 0.7624], ["O", 0.8033, 0.3188, 0.6892], ["Sc", 0.9744, 0.603, 0.568], ["N", 0.7751, 0.1704, 0.3722], ["O", 0.8982, 0.9702, 0.2249], ["O", 0.9972, 0.7558, 0.6224], ["Sc", 0.0229, 0.9388, 0.2842], ["O", 0.8361, 0.7143, 0.8811], ["O", 0.3758, 0.4851, 0.5456], ["Si", 0.4152, 0.6042, 0.6908], ["O", 0.4488, 0.2582, 0.4821], ["O", 0.0897, 0.3881, 0.6655], ["Si", 0.8971, 0.7965, 0.5893], ["O", 0.6776, 0.568, 0.3621], ["Si", 0.0976, 0.8842, 0.5095], ["Si", 0.5875, 0.8347, 0.5249], ["O", 0.1593, 0.1321, 0.6512], ["Si", 0.5398, 0.8896, 0.7218], ["O", 0.6558, 0.155, 0.6131], ["Si", 0.9981, 0.0598, 0.7963], ["O", 0.2337, 0.0261, 0.5004], ["O", 0.4083, 0.2798, 0.7692], ["O", 0.9981, 0.7339, 0.2794], ["O", 0.8333, 0.8311, 0.4057], ["Si", 0.6887, 0.5087, 0.5877], ["O", 0.3229, 0.2516, 0.5819], ["O", 0.1583, 0.123, 0.813], ["O", 0.7812, 0.8558, 0.2994], ["O", 0.1315, 0.7687, 0.5303], ["O", 0.4581, 0.0403, 0.2504], ["O", 0.3489, 0.6635, 0.9091], ["O", 0.4639, 0.5122, 0.7208], ["O", 0.8999, 0.104, 0.8248], ["Sc", 0.6489, 0.72, 0.3475], ["O", 0.0212, 0.8343, 0.4574], ["N", 0.8964, 0.8854, 0.803], ["O", 0.3785, 0.5649, 0.6343], ["O", 0.2433, 0.6508, 0.2967], ["O", 0.0589, 0.5352, 0.8722], ["O", 0.1306, 0.3224, 0.5752], ["O", 0.9115, 0.3246, 0.4495], ["O", 0.6543, 0.987, 0.5479], ["O", 0.2212, 0.056, 0.73], ["O", 0.5681, 0.7289, 0.5681], ["O", 0.6144, 0.3707, 0.5569], ["Sc", 0.2549, 0.6843, 0.5259], ["O", 0.5704, 0.9677, 0.3213], ["Si", 0.7997, 0.2298, 0.6387], ["O", 0.657, 0.8974, 0.3949], ["O", 0.6696, 0.9808, 0.2389], ["Si", 0.2794, 0.6851, 0.7624], ["O", 0.9692, 0.3467, 0.3105], ["Si", 0.1188, 0.4803, 0.8286], ["Si", 0.4833, 0.3795, 0.722], ["Si", 0.7869, 0.5262, 0.3779], ["Si", 0.9765, 0.8208, 0.4012], ["O", 0.9106, 0.3355, 0.6005], ["N", 0.8072, 0.6459, 0.5606], ["Si", 0.3206, 0.0104, 0.2812], ["Si", 0.2283, 0.6353, 0.4121], ["O", 0.4367, 0.9111, 0.6017], ["O", 0.8261, 0.8628, 0.6219], ["Si", 0.3155, 0.1873, 0.6344], ["O", 0.0024, 0.9045, 0.5489], ["N", 0.2838, 0.6066, 0.8145], ["O", 0.6506, 0.7478, 0.2164], ["O", 0.1069, 0.1241, 0.3159], ["Si", 0.9303, 0.774, 0.8325], ["N", 0.1572, 0.7374, 0.7697], ["O", 0.7732, 0.4613, 0.4311], ["O", 0.4891, 0.6517, 0.3053], ["Si", 0.2249, 0.8615, 0.8198], ["N", 0.2603, 0.1329, 0.4112], ["H", 0.9255, 0.0327, 0.1977], ["H", 0.6757, 0.2776, 0.2624], ["H", 0.5708, 0.685, 0.2348], ["H", 0.0062, 0.7104, 0.2463], ["H", 0.0356, 0.2634, 0.8468], ["H", 0.8599, 0.7706, 0.9097], ["H", 0.1192, 0.5761, 0.8995], ["H", 0.3896, 0.6103, 0.9178]]}, "structure_after_r2scan": {"lattice_angstrom": [[11.424, 0.0, 0.0], [-5.712, 9.894, 0.0], [0.0, 0.0, 27.429]], "sites_fractional": [["W", 0.1672, 0.6355, 0.06], ["Se", 0.8328, 0.3017, 0.9987], ["Se", 0.8325, 0.3014, 0.1208], ["W", 0.3327, 0.9688, 0.0604], ["Se", 0.0003, 0.635, 0.999], ["Se", 0.9999, 0.6354, 0.1206], ["W", 0.1671, 0.1344, 0.0596], ["Se", 0.8334, 0.8017, 0.9988], ["Se", 0.8335, 0.801, 0.1203], ["W", 0.3314, 0.4667, 0.0595], ["Se", 0.9998, 0.1352, 0.9989], ["Se", 0.9997, 0.1352, 0.1197], ["W", 0.499, 0.8019, 0.0598], ["Se", 0.1653, 0.4682, 0.9988], ["Se", 0.1663, 0.4683, 0.1208], ["W", 0.5, 0.3021, 0.0597], ["Se", 0.1672, 0.9684, 0.9986], ["Se", 0.1658, 0.9683, 0.1211], ["W", 0.6672, 0.6345, 0.0599], ["Se", 0.333, 0.3009, 0.9986], ["Se", 0.3329, 0.3013, 0.1206], ["W", 0.8322, 0.9674, 0.0593], ["Se", 0.5005, 0.6345, 0.9998], ["Se", 0.4981, 0.6333, 0.12], ["W", 0.6666, 0.135, 0.0596], ["Se", 0.3327, 0.8038, 0.9995], ["Se", 0.3333, 0.802, 0.1213], ["W", 0.8328, 0.4679, 0.0598], ["Se", 0.4992, 0.1348, 0.999], ["Se", 0.5006, 0.1358, 0.1209], ["W", 0.0005, 0.8025, 0.0595], ["Se", 0.6668, 0.4683, 0.9987], ["Se", 0.6666, 0.4683, 0.1209], ["W", 0.9993, 0.3025, 0.0597], ["Se", 0.6656, 0.9678, 0.9985], ["Se", 0.6661, 0.9679, 0.1202], ["Si", 0.1922, 0.1028, 0.356], ["O", 0.6853, 0.265, 0.4885], ["O", 0.8731, 0.0778, 0.4435], ["O", 0.1343, 0.5626, 0.5852], ["Si", 0.0782, 0.4108, 0.6076], ["O", 0.3592, 0.6575, 0.3834], ["Si", 0.5949, 0.0544, 0.2711], ["Si", 0.385, 0.9549, 0.651], ["Si", 0.0927, 0.3978, 0.3486], ["O", 0.4426, 0.8023, 0.5048], ["Si", 0.0999, 0.0712, 0.7027], ["Sc", 0.824, 0.9524, 0.6834], ["Si", 0.7788, 0.4547, 0.6899], ["Si", 0.3862, 0.7359, 0.8554], ["Si", 0.9942, 0.5953, 0.7705], ["N", 0.0893, 0.9242, 0.3592], ["O", 0.9857, 0.9128, 0.6953], ["O", 0.5733, 0.5343, 0.6124], ["O", 0.2156, 0.7766, 0.4038], ["Sc", 0.0693, 0.7915, 0.6879], ["O", 0.9336, 0.6754, 0.3804], ["Si", 0.5629, 0.0452, 0.5731], ["N", 0.0159, 0.1307, 0.7357], ["O", 0.2401, 0.4441, 0.3268], ["O", 0.4201, 0.3063, 0.6723], ["O", 0.5421, 0.7718, 0.6917], ["O", 0.2493, 0.831, 0.6711], ["Si", 0.2839, 0.1326, 0.782], ["Sc", 0.3224, 0.9803, 0.3885], ["O", 0.3218, 0.0258, 0.8056], ["O", 0.5067, 0.0281, 0.4078], ["Si", 0.2609, 0.3311, 0.5491], ["O", 0.8995, 0.6398, 0.8002], ["O", 0.1226, 0.3485, 0.8412], ["O", 0.8014, 0.4312, 0.3407], ["O", 0.2059, 0.591, 0.4675], ["Si", 0.7364, 0.8922, 0.2469], ["Sc", 0.122, 0.7197, 0.3293], ["O", 0.5477, 0.8148, 0.8455], ["O", 0.696, 0.8432, 0.4847], ["O", 0.2216, 0.259, 0.4967], ["O", 0.6928, 0.9614, 0.7462], ["O", 0.088, 0.8484, 0.8448], ["O", 0.3594, 0.0779, 0.6362], ["Si", 0.336, 0.6116, 0.3242], ["O", 0.3174, 0.8341, 0.855], ["Sc", 0.9836, 0.2998, 0.7218], ["Sc", 0.7315, 0.9237, 0.8172], ["Si", 0.8242, 0.395, 0.4706], ["N", 0.7018, 0.2224, 0.2797], ["O", 0.0475, 0.2776, 0.3882], ["O", 0.6481, 0.4307, 0.7214], ["O", 0.4908, 0.1083, 0.5414], ["O", 0.7688, 0.4847, 0.6334], ["O", 0.336, 0.1232, 0.3262], ["Si", 0.8103, 0.2969, 0.3268], ["O", 0.9089, 0.4939, 0.5138], ["Si", 0.2871, 0.1757, 0.4695], ["Si", 0.4789, 0.5861, 0.5884], ["N", 0.0159, 0.4602, 0.7771], ["O", 0.2949, 0.8955, 0.3195], ["O", 0.8446, 0.1358, 0.6661], ["O", 0.0985, 0.53, 0.3777], ["Si", 0.6222, 0.0248, 0.3765], ["O", 0.2884, 0.6085, 0.7152], ["O", 0.9232, 0.5812, 0.7131], ["O", 0.1922, 0.9892, 0.2492], ["Si", 0.7712, 0.9192, 0.4353], ["Si", 0.9019, 0.2147, 0.4147], ["O", 0.5115, 0.9961, 0.6898], ["Si", 0.558, 0.2564, 0.5163], ["O", 0.4229, 0.8348, 0.7623], ["O", 0.8033, 0.3233, 0.6888], ["Sc", 0.9757, 0.6101, 0.5677], ["N", 0.7743, 0.1761, 0.3725], ["O", 0.8941, 0.9716, 0.2252], ["O", 0.9978, 0.7626, 0.6228], ["Sc", 0.0196, 0.9449, 0.2838], ["O", 0.8261, 0.729, 0.8757], ["O", 0.378, 0.4916, 0.5456], ["Si", 0.4194, 0.6119, 0.6909], ["O", 0.4488, 0.2643, 0.4823], ["O", 0.0896, 0.394, 0.6661], ["Si", 0.8979, 0.8032, 0.5895], ["O", 0.6772, 0.575, 0.3635], ["Si", 0.0984, 0.8913, 0.5095], ["Si", 0.5889, 0.8414, 0.5244], ["O", 0.1629, 0.141, 0.651], ["Si", 0.5425, 0.8969, 0.7228], ["O", 0.6563, 0.1606, 0.6131], ["Si", 0.9989, 0.0655, 0.7954], ["O", 0.2345, 0.0328, 0.5002], ["O", 0.4097, 0.2845, 0.7687], ["O", 0.9925, 0.7397, 0.2807], ["O", 0.834, 0.8384, 0.4057], ["Si", 0.6902, 0.5147, 0.587], ["O", 0.3271, 0.2584, 0.5816], ["O", 0.1588, 0.1277, 0.8124], ["O", 0.7777, 0.8624, 0.3005], ["O", 0.1322, 0.7754, 0.5302], ["O", 0.4555, 0.0448, 0.251], ["O", 0.3478, 0.6622, 0.9085], ["O", 0.4673, 0.5188, 0.7209], ["O", 0.9003, 0.1075, 0.8246], ["Sc", 0.6468, 0.7255, 0.3481], ["O", 0.0201, 0.8404, 0.458], ["N", 0.8973, 0.8917, 0.7993], ["O", 0.3826, 0.5734, 0.6344], ["O", 0.2401, 0.6571, 0.2974], ["O", 0.0562, 0.5355, 0.8716], ["O", 0.1342, 0.3283, 0.5765], ["O", 0.9127, 0.3313, 0.4499], ["O", 0.6559, 0.9938, 0.5474], ["O", 0.2214, 0.0606, 0.7294], ["O", 0.5695, 0.7361, 0.5678], ["O", 0.6159, 0.3765, 0.5565], ["Sc", 0.257, 0.6913, 0.5263], ["O", 0.5683, 0.9735, 0.3219], ["Si", 0.8003, 0.233, 0.6388], ["O", 0.6563, 0.9037, 0.3952], ["O", 0.6674, 0.9861, 0.2394], ["Si", 0.2805, 0.6909, 0.762], ["O", 0.9679, 0.3531, 0.3109], ["Si", 0.1185, 0.484, 0.8279], ["Si", 0.4859, 0.3853, 0.7218], ["Si", 0.7865, 0.5325, 0.3786], ["Si", 0.9766, 0.8273, 0.4014], ["O", 0.9118, 0.337, 0.6005], ["N", 0.8097, 0.653, 0.5607], ["Si", 0.3186, 0.0152, 0.2817], ["Si", 0.2264, 0.6416, 0.4125], ["O", 0.4388, 0.9169, 0.6017], ["O", 0.8247, 0.8669, 0.6223], ["Si", 0.3187, 0.194, 0.6342], ["O", 0.0046, 0.9123, 0.5496], ["N", 0.2826, 0.611, 0.8139], ["O", 0.6485, 0.7522, 0.217], ["O", 0.1041, 0.1286, 0.3164], ["Si", 0.9282, 0.7796, 0.829], ["N", 0.1577, 0.7424, 0.769], ["O", 0.7731, 0.4676, 0.432], ["O", 0.4874, 0.6594, 0.3056], ["Si", 0.2233, 0.865, 0.8194], ["N", 0.2604, 0.1423, 0.4112], ["H", 0.923, 0.0328, 0.1976], ["H", 0.6746, 0.2837, 0.2627], ["H", 0.5661, 0.6904, 0.2343], ["H", 0.9958, 0.7142, 0.2475], ["H", 0.0349, 0.2677, 0.8466], ["H", 0.8082, 0.647, 0.8921], ["H", 0.1115, 0.5682, 0.9005], ["H", 0.4088, 0.6354, 0.922]]}, "definitions": "The barrier for holes is the channel's valence edge less the insulator's, and that for electrons is the insulator's conduction edge less the channel's. By our own rule, the glass's valence edge passes over one filled level for every 20 anions, which in oxides usually puts it 0.2 to 0.7 eV under the highest, and with nitrogen can put it further. Its conduction edge passes over up to as many empty levels that are spread over fewer than ten atoms.", "run_times": ["r²SCAN and HSE06 on the channel in our DFT code, 2 runs (3 to 12 atoms): 24 to 45 s each on 16 vCPUs (AMD EPYC, Intel Xeon).", "melt, quench and vibrations of the glass with PET-MAD, 6 runs (115 atoms): 2,435 to 3,350 s each on 4 vCPUs (AMD EPYC).", "r²SCAN relaxation of the glass in our DFT code, 6 runs (115 atoms): 192 to 335 s each on 16 vCPUs (AMD EPYC, Intel Xeon).", "levels of the glass in our DFT code, once with HSE06 and twice with dielectric-dependent PBE0, 6 runs (115 atoms): 290 to 438 s each on 16 vCPUs (AMD EPYC, Intel Xeon).", "melt and quench of the film with PET-MAD, 16 runs (152 atoms): 2,594 to 3,321 s each on 4 vCPUs (AMD EPYC).", "relaxation of the sheet on the film with PET-MAD and D3, 16 runs (188 atoms): 354 to 867 s each on 4 vCPUs (AMD EPYC, Intel Xeon).", "r²SCAN+rVV10 relaxation of the stack in our DFT code, 16 runs (188 atoms): 85 to 270 s each on 16 vCPUs (AMD EPYC, Intel Xeon)."]}